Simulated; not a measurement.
{"formula": "ScNiCuGa", "space_group": "F-43m", "property": "optical response and colour of a metal", "method": {"name": "r²SCAN", "program": "dft", "known_error": "In our tests on 21 metals, its reflectance near 633 nm missed the measured one by 4 percentage points in the median, but by 19 to 28 in copper, TiN and AuAl₂, and in an earlier test by 38 in VN."}, "notes": ["The spectrum is that of independent particles, without local fields or spin–orbit coupling. The free electrons' damping isn't calculated, but taken as 0.1 eV. The transitions between bands are smeared by 0.1 eV, and their lifetimes, which would smooth peaks and dips, are left out.", "A reflectance is a flat surface's at normal incidence, and the colour is that of its mirror reflection in daylight. They and ε are means over polarisations. The film is free-standing and has that mean ε, and the sunlight is AM1.5G. The sphere is far smaller than the wavelength, and a value for a range is a mean over photon energy. The dip is the lowest clear local minimum from 390 to 750 nm, and its place is only rough.", "r²SCAN puts the filled d bands of Cu too high, so any transitions from them begin too low, in a true metal by some tenths of an eV.", "The lowest plasmon is taken as the first energy at which ε₁ rises through zero with an ε₂ under 2, or under 5 if that zero is sharp. The strongest peak of energy loss can lie far higher. Over 8 eV ε₁ often grazes zero, so the plasmon can be many eV wide, and another zero could have counted. Its energy hasn't been tested against measurement."], "values": {"unscreened_plasma_energy_of_free_electrons_eV": 4.71, "lowest_plasmon_eV": 14.76, "interband_onset_eV": null, "reflectance_percent": {"450 nm": 37, "550 nm": 52, "633 nm": 56, "650 nm": 55}, "permittivity_at_633_nm": {"ε1": -4.1, "ε2": 16}, "dip_in_reflectance": {"wavelength_nm": 400, "reflectance_percent": 34}, "interband_ε2": {"0.5 eV": 64, "0.75 eV": 34, "1 eV": 19, "1.25 eV": 33, "1.5 eV": 21, "2 eV": 15, "3 eV": 8.7, "5 eV": 9.7}, "plasmonic_quality_−ε1/ε2_at_633_nm": 0.25, "colour_CIELAB": {"L*": 77, "a*": 2, "b*": 15, "C*": 15}, "sunlight_absorbed_by_an_opaque_piece_percent": 42, "daylight_through_a_10_nm_film_percent": 36, "absorption_of_a_small_sphere_in_water_um2_per_um3": {"400 to 700 nm": 21, "700 to 1350 nm": 6.0}, "mean_interband_ε2_from_800_to_2500_nm": 33}, "structure": {"cell": {"a": 6.062}, "sites": [["Sc", "4a", 0, 0, 0], ["Ni", "4c", 0.25, 0.25, 0.25], ["Cu", "4d", 0.75, 0.75, 0.75], ["Ga", "4b", 0.5, 0.5, 0.5]], "relaxed_in": "r²SCAN", "starting_structure": "a calculated one from the Open Quantum Materials Database"}, "ground_state": {"method": "r²SCAN", "program": "dft", "energy_above_hull_meV_per_atom": 50, "magnetic_order": "none"}, "notes_on_the_results": {"notes": ["The mean ε₁ first rises through zero at 1.03 eV, but with an ε₂ of 24 that is too damped to count as a plasmon. The lowest zero that is sharp, or has little loss, is the plasmon at 14.76 eV.", "Up to 8 eV, the mean ε₂ of the transitions between bands has local peaks of 35 at 1.2 eV, 15 at 4.6 eV and 7.8 at 6.3 eV. It is already over 1 at 0.3 eV, the lowest energy that is looked at, so no onset is given. A clear window, in which it stays under 1 just above the plasmon, is looked for only where the plasmon lies under 5 eV.", "Between 0.5 and 5 eV, a small sphere of it in water absorbs with its most prominent peak at 2.38 eV, where its cross-section for each volume is 26 μm² per μm³ and ε is −1.4 + 9.2i. By 5 eV that cross-section has risen further, to 54. The sphere's plasmon needs ε₁ near −3.5 and a small ε₂."]}, "run_times": {"this_property": ["r²SCAN single point with independent-particle optics (4 atoms, 1,024 k-points, 60 bands, k·p interpolation between the k-points): 28 s on 4 vCPUs (AMD EPYC)."]}}